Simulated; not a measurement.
{"formula": "Ca4Ag3Al", "space_group": "Pmm2", "property": "plasma frequency and Fermi velocity", "method": {"name": "r²SCAN", "program": "The DFT code and BoltzTraP2 26.3.1", "known_error": "In our tests on 28 metals, its plasma frequencies missed the measured ones by 13% in the median and were mostly too high, most of all in the magnets Fe and FeSn, at 1.7 and 2.6 times the measured."}, "notes": ["BoltzTraP2 interpolated the bands from 1100 irreducible k-points. The sums over the Fermi surface are at 300 K, without spin–orbit coupling. The plasma frequency is Drude's, unscreened. All electrons are taken to have one mean free path λ, which isn't calculated. Correlations that make electrons heavier are left out."], "structure": {"cell": {"a": 4.081, "b": 4.641, "c": 11.438}, "sites": [["Ca", "1a", 0, 0, 0], ["Ca", "1b", 0, 0.5, 0.2947], ["Ca", "1c", 0.5, 0, 0.5046], ["Ca", "1d", 0.5, 0.5, 0.7883], ["Ag", "1a", 0, 0, 0.7176], ["Ag", "1b", 0, 0.5, 0.5742], ["Ag", "1c", 0.5, 0, 0.2077], ["Al", "1d", 0.5, 0.5, 0.0815]], "relaxed_in": "r²SCAN", "starting_structure": "a calculated one from the Alexandria database"}, "values": {"plasma_frequency_eV": 3.75, "rms_fermi_velocity_1e5_m_per_s": 4.72, "resistivity_times_mean_free_path_1e-16_ohm_m2": 18.1, "lowest_plasma_frequency_eV": 3.07, "highest_plasma_frequency_eV": 4.33, "resistivity_times_mean_free_path_along_best_axis_1e-16_ohm_m2": 14.1, "resistivity_times_mean_free_path_along_worst_axis_1e-16_ohm_m2": 26.3}, "ground_state": {"method": "r²SCAN", "program": "dft", "energy_above_hull_meV_per_atom": 32, "magnetic_order": "none"}, "notes_on_the_results": {"notes": ["The plasma frequency is 4.33 eV along b, 3.73 along a and 3.07 along c, with a root mean square of 3.75. On their own k-mesh, these sums have 0.65 states per eV and atom at the Fermi level.", "The resistivity times λ is 14.1 × 10⁻¹⁶ Ω m² along b, 17.7 along a and 26.3 along c, with a harmonic mean of 18.1."]}, "run_times": {"this_property": ["r²SCAN single point with band energies (8 atoms, 210 k-points, bands at 72 k-points): 34 s on 4 vCPUs (AMD EPYC).", "r²SCAN single point with band energies, 6 runs (8 atoms, 210 k-points): from 13 s (bands at 320 k-points) to 45 s (bands at 1,100 k-points) on 16 vCPUs (AMD EPYC), summing to 2.3 min.", "BoltzTraP2, band interpolation and Boltzmann transport, 4 runs (8 atoms): from 5 s (7 bands, 72 irreducible k-points) to 11 s (8 bands, 1,100 irreducible k-points) on 4 vCPUs (AMD EPYC), summing to 28 s.", "Together these used 41 vCPU-minutes."]}}